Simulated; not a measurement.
{"formula": "C12H15ClFN", "space_group": "P2_1", "property": "orbital make-up of the electronic states", "method": {"name": "r²SCAN+rVV10, with Löwdin's projections of the states", "program": "our DFT code", "known_error": "In our tests on 61 crystals, our DFT code and VASP agreed within 0.05 eV on a centre and 1 point on a share nine times in ten, but another choice of orbitals often changes a share by 10 to 60% of itself, and typically moves a centre by 0.1 eV, or by 0.3 for an early metal's d and 0.7 for a metal's p."}, "notes": ["Our DFT code projects the states on free atoms' orbitals, made orthogonal by Löwdin's method, and our own script averages over energy, so counts and shares are approximate.", "A shell's centre is the mean energy of the middle 80% of its filled states, over all its element's atoms, and its marks are the means around their 10% and 90% points. Its count includes its share of the bonds, so a formally empty shell has one too.", "What a shell has below the lowest energy that is counted, as in the 2s bands of N, O and F, is left out, so its count can be short.", "Energies are from the valence-band top, and states are counted down to −12 eV. A shell may have gaps between its marks, so its centre is a mean and needn't be a level. Weight in a distant band can pull a mark far out, and the centre too.", "The shares of the highest filled and the lowest empty state are means over any states that are degenerate with them. Those within 0.3 eV can differ, since a flatter band nearby can outweigh that state.", "The rest of the states lies in shells that aren't named, such as most elements' outer s, or in no orbital, as between the atoms.", "The remaining notes are on the crystal's structure and ground state.", "In a crystal of molecules, the gap in r²SCAN+rVV10 was typically 35 to 45% narrower than by G₀W₀ in our tests."], "caution": "The crystal's structure or ground state is in some doubt; see the notes after the results.", "structure": {"cell": {"a": 7.201, "b": 7.149, "c": 11.795, "beta": 106.41}, "sites": [["C", "2a", -0.0078, 0, 0.3156], ["C", "2a", 0.0967, 0.5904, 0.805], ["C", "2a", 0.1079, 0.5277, 0.4972], ["C", "2a", 0.1526, 0.4731, 0.6153], ["C", "2a", 0.1622, 0.7905, 0.7988], ["C", "2a", 0.2376, 0.4993, 0.431], ["C", "2a", 0.2258, 0.1866, 0.1619], ["C", "2a", 0.3317, 0.3887, 0.6664], ["C", "2a", 0.3338, 0.1727, 0.0757], ["C", "2a", 0.4136, 0.4161, 0.4851], ["C", "2a", 0.4638, 0.3602, 0.6021], ["C", "2a", 0.4229, 0.1629, 0.0036], ["H", "2a", 0.0309, 0.0932, 0.544], ["H", "2a", -0.0311, 0.1156, 0.0349], ["H", "2a", 0.0456, 0.8779, 0.7462], ["H", "2a", 0.0529, 0.8641, 0.3016], ["H", "2a", 0.0825, 0.9357, 0.1179], ["H", "2a", 0.1119, 0.0857, 0.3678], ["H", "2a", 0.2196, 0.5065, 0.8551], ["H", "2a", 0.2168, 0.8513, 0.8868], ["H", "2a", 0.2056, 0.5431, 0.3395], ["H", "2a", 0.2793, 0.7927, 0.757], ["H", "2a", 0.1897, 0.3328, 0.1725], ["H", "2a", 0.3717, 0.3426, 0.7578], ["H", "2a", 0.3105, 0.1316, 0.2473], ["H", "2a", 0.3984, 0.7941, 0.3575], ["H", "2a", 0.4895, 0.6537, 0.0562], ["N", "2a", 0.0426, 0.0761, 0.1214], ["Cl", "2a", 0.2017, 0.6748, 0.1321], ["F", "2a", 0.4593, 0.8889, 0.5786]], "relaxed_in": "r²SCAN+rVV10", "starting_structure": "a measured one from the Crystallography Open Database"}, "values": {"filled_shells": {"C 2p": {"electrons_per_atom": 2.8, "centre_eV": -4.32, "lower_mark_eV": -8.5, "upper_mark_eV": -0.8}, "H 1s": {"electrons_per_atom": 0.6, "centre_eV": -5.34, "lower_mark_eV": -9.1, "upper_mark_eV": -2.6}, "N 2p": {"electrons_per_atom": 3.5, "centre_eV": -7.16, "lower_mark_eV": -9.2, "upper_mark_eV": -2.9}, "Cl 3p": {"electrons_per_atom": 5.7, "centre_eV": -0.95, "lower_mark_eV": -1.7, "upper_mark_eV": -0.7}, "F 2p": {"electrons_per_atom": 5.2, "centre_eV": -5.4, "lower_mark_eV": -8.5, "upper_mark_eV": -2.6}}, "shares_within_0.3_eV_of_the_valence_band_top_percent": {"C 2p": 84, "F 2p": 9, "Cl 3p": 3, "H 1s": 3, "the rest": 1}, "shares_within_0.3_eV_of_the_conduction_band_bottom_percent": {"C 2p": 89, "H 1s": 2, "the rest": 9}, "shares_of_the_highest_filled_state_percent": {"C 2p": 87, "F 2p": 7, "H 1s": 3, "Cl 3p": 2, "the rest": 1}, "shares_of_the_lowest_empty_state_percent": {"C 2p": 90, "H 1s": 1, "the rest": 9}}, "ground_state": {"method": "r²SCAN+rVV10", "program": "our DFT code", "energy_above_hull_meV_per_atom": 219, "magnetic_order": "none"}, "notes_on_the_results": {"notes": ["The remaining notes are on the crystal's structure and ground state.", "The crystal's relaxation moved far from the starting structure.", "Its volume ends 8% smaller than in the measured structure from which it began. The calculation leaves out thermal and zero-point expansion."]}, "run_times": {"this_property": ["Our DFT code, r²SCAN+rVV10 single point with density of states (60 atoms, 48 k-points, 320-point k-mesh for the density of states): 2.2 min on 16 vCPUs (AMD EPYC)."]}}